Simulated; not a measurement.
{"formula": "HgCd3Te4", "space_group": "P-4m2", "property": "point defect", "of": {"defect": "In on Cd's site", "site": ["Cd", "2f", 0.5, 0.5, 0.2501]}, "method": {"name": "DD-RSH-CAM supercell at one k-point, with the atoms held where r²SCAN+rVV10 left them after a search in PBEsol, and corrected for its size", "program": "VASP 6.6.1, with our DFT code for the band gap and the permittivities, and pydefect 0.10.1 for the correction", "known_error": "Seventeen donors' levels were 0.19 eV from measured ones on average, but the six deeper than 0.1 eV were 0.4 off and the worst 1.7."}, "notes": ["Only the nearest neighbours are listed, so longer bonds may be left out.", "A shallow level's depth isn't the hybrid's own, since the model takes its mass and permittivity from the study in r²SCAN.", "The remaining notes are on the crystal's structure and ground state.", "The ground state's two gaps alone don't show whether spin–orbit coupling has inverted the bands.", "Without spin–orbit coupling, a narrow gap in r²SCAN+rVV10 of a compound of Sb, Te, Hg or Tl can be too wide as well as too narrow.", "With spin–orbit coupling a gap in r²SCAN+rVV10 is usually too narrow, unless the bands are inverted, so it needn't be nearer the real one than the gap without."], "caution": "Some of these results are doubtful; see the notes after them.", "values": {"host_band_gap_eV": 1.44, "stable_charges": [1, 0], "transition_levels": [{"charges": "+1/0", "above_valence_band_eV": 1.44, "below_conduction_band_eV": 0.0, "kind": "shallow donor"}]}, "structure": {"cell": {"a": 4.611, "c": 13.03}, "sites": [["Hg", "1a", 0, 0, 0], ["Cd", "1d", 0, 0, 0.5], ["Cd", "2f", 0.5, 0.5, 0.2501], ["Te", "2g", 0, 0.5, 0.1256], ["Te", "2g", 0, 0.5, 0.625]], "relaxed_in": "r²SCAN+rVV10", "starting_structure": "a calculated one from the Alexandria database"}, "ground_state": {"method": "r²SCAN+rVV10", "program": "our DFT code", "energy_above_hull_meV_per_atom": 3, "magnetic_order": "none"}, "notes_on_the_results": {"notes": ["Charges from +1 to −1 were calculated, in a supercell of 48 atoms whose images lie 10.3 Å apart. There, at one mean-value k-point, away from Γ, VASP relaxed ten defect structures with PBEsol, and then, with r²SCAN+rVV10, the best at each charge that the defect held. A relaxation stops, often at its first step in the second functional, once it is predicted to gain under 4 meV more in the first or 8 meV in the second, and that gain is counted. One that runs out of steps may have up to 50 meV left. The size correction (after Kumagai and Oba) uses a static permittivity of 12.3 to 13.4 by axis. Of two sites it is on the one that is lowest at a charge of +1, by 0.05 eV in PBEsol. Its other charges were started only there, and on another site its levels may differ.", "VASP then ran DD-RSH-CAM on two of the defect's structures and on the perfect cell, with the atoms held. Those are the states that were stable in r²SCAN or might become so, and the hybrid hasn't tested any other charge. The valence-band top is the perfect cell's highest level, moved by r²SCAN's step from its k-point to the true top, and the gap of 1.4 eV is DD-RSH-CAM's by our DFT code. These values leave out spin–orbit coupling, which narrows the ground state's gap by 0.25 eV. DD-RSH-CAM's share of exact exchange falls from 100% at short range to 11% at long range, which is the inverse of the crystal's electronic permittivity, and is half way between at 0.4 Å.", "As the Fermi level rises through the gap, the defect's charge goes from +1 to 0. (+1/0) is shallow: no deeper state of its electron was found, and a hydrogen-like model with a calculated band mass of 0.086 free-electron masses binds it by under 0.01 eV. No negative state was found to be stable in the gap.", "Counting from the valence-band top, the study from r²SCAN+rVV10's energies, in HSE06's gap of 1.1 eV, has (+1/0) shallow, under 0.01 eV from the conduction-band bottom by a hydrogen-like model.", "At a charge of +1, it has 4 Te at 2.83 Å, where Cd had 4 Te at 2.82 Å."]}, "run_times": {"this_property": ["Our DFT code, r²SCAN DFPT permittivity and Born charges with their ground state (8 atoms, 128 k-points, further k-points of its own for the field's response): 31 s on 16 vCPUs (AMD EPYC).", "Our DFT code, RPA@r²SCAN dielectric matrix at one q-point with its ground state (8 atoms, 4 k-points, 1,156 empty bands, 150 eV screening cutoff): 32 s on 16 vCPUs (AMD EPYC).", "Our DFT code, DD-RSH-CAM single point (8 atoms, 50 k-points): 61 s on 16 vCPUs (AMD EPYC).", "Our DFT code, r²SCAN single point, 2 runs (8 atoms): 8 s (32 k-points) and 12 s (128 k-points) on 4 vCPUs (AMD EPYC).", "Our DFT code, r²SCAN single point with band energies, 3 runs (8 atoms): from 11 s (100 k-points, bands at 3 k-points) to 29 s (100 k-points, bands at 63 k-points) on 4 vCPUs (AMD EPYC), summing to 52 s.", "Our DFT code, HSE06 single point (8 atoms, 50 k-points): 45 s on 16 vCPUs (AMD EPYC).", "Our DFT code, r²SCAN DFPT Γ-point phonons, permittivity and Born charges with their ground state (8 atoms, 128 k-points, further k-points of its own for the field's response): 83 s on 16 vCPUs (AMD EPYC).", "pydefect, finite-size charge corrections, 10 runs: 2 to 3 s each on 4 vCPUs, summing to 24 s.", "Its runs, timed or not, include those on the perfect crystal, and the semilocal search for the defect's structures."]}}